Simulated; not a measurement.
{"formula": "SrCd(SeO3)2", "space_group": "P2_1/c", "property": "Bader charges", "method": {"name": "r²SCAN, with Bader's analysis of the density", "program": "our DFT code", "known_error": "In our tests on over 100 crystals, our DFT code's and VASP's mean charges of an element differed by 0.01 e in the median, and by about 0.3 e at most, in perchlorates, where our DFT code's match a calculation with all the electrons."}, "notes": ["Sites are numbered by element in the order of the structure's list, and are given only where an element's atoms differ by 0.05 e or more.", "A Bader charge is not an oxidation state: in a salt it's usually smaller, and in an alloy it also counts how the atoms share the space.", "Our own script averages the atoms' charges, and gives any maximum of the density on a bond between two like atoms of a non-metal or metalloid to those atoms.", "The remaining notes are on the crystal's structure and ground state.", "The gap in r²SCAN is typically 20 to 30% too narrow, by our tests."], "structure": {"cell": {"a": 4.513, "b": 15.142, "c": 10.441, "beta": 112.95}, "sites": [["Sr", "4e", 0.2095, 0.1167, 0.4686], ["Cd", "4e", 0.0303, 0.1484, 0.8001], ["Se", "4e", 0.1352, 0.7024, 0.4205], ["Se", "4e", 0.4479, 0.0064, 0.2235], ["O", "4e", 0.0672, 0.001, 0.218], ["O", "4e", 0.0807, 0.2041, 0.254], ["O", "4e", 0.157, 0.202, 0.0138], ["O", "4e", 0.2246, 0.6869, 0.9378], ["O", "4e", 0.3444, 0.534, 0.107], ["O", "4e", 0.4833, 0.1067, 0.7684]], "relaxed_in": "r²SCAN", "starting_structure": "a measured one from the Crystallography Open Database"}, "values": {"mean_charges_e": {"Sr": 1.7, "Cd": 1.36, "Se": 2.05, "O": -1.19}, "charges_of_unlike_sites_e": {"O1": -1.17, "O2": -1.19, "O3": -1.18, "O4": -1.21, "O5": -1.23, "O6": -1.18}, "mean_basin_volumes_Å3": {"Sr": 17.1, "Cd": 15.9, "Se": 17.1, "O": 16.0}}, "ground_state": {"method": "r²SCAN", "program": "our DFT code", "energy_above_hull_meV_per_atom": 0, "magnetic_order": "none"}, "run_times": {"this_property": ["Our DFT code, r²SCAN single point with Bader charges (40 atoms, 64 k-points): 24 s on 16 vCPUs (AMD EPYC)."]}}